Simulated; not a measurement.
{"property": "migration barrier of a dopant or an impurity", "host": "La2O3", "host_structure": "hexagonal", "guest": "Zn", "defect": "interstitial Zn", "charge": 2, "unpaired_electrons": 0, "choice_of_charge": "A rough first look in r²SCAN tried the charges +2 and 0. This one was taken as the lowest of those over part of the gap. It needn't be the stable one at a given Fermi level.", "definition": "The highest point of the lowest path that was found on which the guest can travel without end in at least one direction, counted from the defect's lowest form (a form is a relaxed local minimum), at a fixed charge and spin. As for diffusion in equilibrium, the path needn't pass through that form, though a guest that starts there has to get out of it first. The guest may take a host atom's site while that atom stays beside it (within 3.3 Å for the lowest form, unless the path has a lower one, and about 4.7 Å on the way, or 0.3 Å more in the larger cell). It leaves out the energy to form the defect, and any trapping at others.", "method": "Plane-wave PAW DFT in our DFT code, on the host's r²SCAN lattice, with the supercell fixed and all atoms free. Forms were relaxed from many starts and joined by climbing-image elastic bands, in r²SCAN at 420 eV, in 90 sites with one mean-value k-point. The search then went on from its low forms and hops in 240 sites with the Γ point. In all it took 109 relaxations and 70 bands in r²SCAN. r²SCAN's barrier is from single points on the deciding structures, at 520 eV with one mean-value k-point. HSE06's adds to each of those the change from r²SCAN to HSE06 in the 90-site cell, where both relaxed the forms and the bands. HSE06 had no search of its own. The barrier has no spin polarisation. Single points at 420 eV, with the searches' k-points, then tested the lowest form and the highest saddle against r²SCAN's triplet and, if that lay under 2.5 eV above, against a start with opposite spins. Warnings about magnetism can come from those. A charged cell has a uniform background, and no correction, which would nearly cancel in a barrier. There is no zero-point, thermal, spin–orbit or added dispersion term.", "known_errors": "Against measured barriers of interstitials, r²SCAN missed 13 in covalent semiconductors, mostly silicon, by 0.11 eV on average (at worst 0.75 too low); 5 of H, Li and He in TiO₂, SnO₂ and In₂O₃ by 0.42 eV on average (at worst 1.15 too low); and 10 loosely measured ones, most in nitrides, by 0.43 eV on average (at worst 1.15 too low). HSE06 did about as well. None was of a halogen or in HfO₂, ZrO₂ or Al₂O₃, and a measured barrier can include trapping or be along a harder direction. The search can miss a lower form or path. A second one, with other random starts and twice the effort, moved 3 of 97 barriers by over 0.1 eV. VASP, on the same structures, came within 0.02 eV of 18 r²SCAN barriers of closed-shell defects in hosts with a gap, on average, and 0.11 at worst.", "doubts": ["Some of these results are doubtful; see the notes after them."], "migration_barrier_eV": {"r2SCAN": 0.3, "HSE06": 0.26}, "r2SCAN_barrier_is_for_travel": "within the (0 0 1) plane", "directions": {"about": "These are r²SCAN's as relaxed, and those by extent count from form A. Directions and planes are in the conventional cell, and stand for their equivalents, which together may span more dimensions than one path does. All but the lowest had a lighter search, and so are upper bounds.", "r2SCAN_barriers_by_extent_of_travel_eV": {"within the (0 0 1) plane": 0.3, "in all three dimensions": 1.73}}, "path": {"about": "Structures and energies here are r²SCAN's as relaxed, before the final single points, and energies count from form A. A letter stands for all of a form's copies by symmetry, and a hop may be taken either way. Up to five of the lowest forms are listed, with those on the path. Other atoms than those named may lie well off their sites.", "forms": {"A": {"r2SCAN_energy_eV": 0.0, "is": "Zn between the sites. Nearest to the guest are 4 O at 1.97 to 2.03 Å."}, "B": {"r2SCAN_energy_eV": 0.05, "is": "Zn between the sites. Nearest to the guest are 4 O at 1.98 to 2.03 Å."}, "C": {"r2SCAN_energy_eV": 0.09, "is": "Zn 0.8 Å from a site of O, with a displaced O atom 1.9 Å from it. Nearest to the guest are 4 O at 1.86 to 1.99 Å."}, "D": {"r2SCAN_energy_eV": 0.17, "is": "Zn between the sites. Nearest to the guest are 6 O at 2.23 to 2.26 Å."}, "E": {"r2SCAN_energy_eV": 0.92, "is": "Zn between the sites. Nearest to the guest are 4 O at 1.90 to 1.98 Å."}}, "hops": [{"hop": 1, "between": ["A", "C"], "largest_moves": "Zn by 1.7 Å", "r2SCAN_energies_along_it_eV": [0.0, 0.09, 0.16, 0.3, 0.19, 0.09], "is_the_highest": true}], "a_sequence_of_hops_that_repeats": [1, 1], "at_the_highest_saddle": "Nearest to the guest are 3 O at 1.84 to 1.88 Å."}, "r2SCAN_as_relaxed_by_sites_in_the_supercell_eV": {"90": 0.28, "240": 0.3, "90, for the larger cell's form and saddle": 0.26}, "structures": {"about": "The cells are the host's r²SCAN ones. The atoms are those within 4.5 Å of the guest, in Å from it, as r²SCAN relaxed them. The saddle needn't lie beside the lowest form.", "space_group": "P-3m1 (164)", "conventional_cell_ang": [[3.936, 0.0, 0.0], [-1.968, 3.408, 0.0], [0.0, 0.0, 6.124]], "supercell_ang": [[15.743, 0.0, 0.0], [-7.872, 13.634, 0.0], [0.0, 0.0, 18.372]], "lowest_form": ["Zn 0.00 0.00 0.00", "O 1.38 0.58 -1.28", "O -0.19 1.49 1.27", "O 1.32 -1.33 0.77", "O -1.82 0.48 -0.76", "La 1.82 0.61 2.14", "La -0.38 1.89 -2.14", "La 1.63 -1.81 -1.73", "La -2.39 0.51 1.73", "O -0.34 -2.88 -0.91", "O -2.33 -1.73 0.92", "La -0.38 -2.89 1.58", "La -2.32 -1.77 -1.58", "O -0.43 -0.77 3.24", "O -0.46 -0.75 -3.25", "O 3.51 1.61 0.92", "O -0.37 3.85 -0.92", "La 3.53 1.66 -1.53", "La -0.33 3.89 1.53"], "highest_saddle": ["Zn 0.00 0.00 0.00", "O -0.43 -0.25 1.77", "O 1.11 -1.25 -0.86", "O -0.53 1.59 -0.86", "La -0.66 -0.38 -2.55", "O -2.18 -1.26 -0.90", "La -0.60 2.21 1.79", "La 1.62 -1.62 1.79", "La -2.54 -1.47 1.55", "O 1.35 3.09 0.84", "O 3.35 -0.38 0.84", "O 1.45 0.84 -3.20", "La 1.40 3.05 -1.61", "La 3.34 -0.31 -1.61", "O 1.74 1.00 3.15", "O 3.36 1.94 -0.95", "O 1.48 -3.69 0.81", "O -2.46 3.13 0.81", "La 3.38 1.95 1.51", "O -2.59 0.86 -3.19", "O -0.55 -2.68 -3.19", "O -0.49 -2.86 3.05", "O -2.72 1.00 3.05", "La 1.41 -3.68 -1.61", "La -2.48 3.06 -1.61", "La -0.50 -0.29 4.44"]}, "notes_on_the_results": {"doubts": ["The lowest form's or the saddle's largest moves, in the smaller cell and then in HSE06, add up to over 0.8 Å, so HSE06's value is less sure."]}, "warnings_in_any_run_including_those_set_aside": {"cutoff_below_recommended": "The cutoff of 420 eV is below the recommended 500 eV.", "neb_end_point": "The last end point has a residual force of 0.618 eV/Å, so the barrier from this end point is underestimated.", "barrier_in_doubt": "The path is highest at an end point, so it has no barrier, to the accuracy of force_tolerance.", "lost_moment": "An atom or the cell lost its initial magnetic moment."}, "run_times": ["a first look at one charge, with several r²SCAN relaxations side by side, in our DFT code (91 atoms): 224 s on 16 vCPUs (AMD EPYC).", "a stretch of the search, which is many r²SCAN relaxations and elastic bands, in our DFT code, 4 runs (91 to 241 atoms): 3,620 to 6,709 s each on 16 vCPUs (AMD EPYC).", "r²SCAN single point, in our DFT code, 2 runs (91 atoms): 34 to 54 s each on 16 vCPUs (AMD EPYC).", "r²SCAN single point, at the higher cutoff and on the finer mesh, in our DFT code, 4 runs (241 atoms): 161 to 201 s each on 16 vCPUs (AMD EPYC).", "relaxations in r²SCAN and then in HSE06, in our DFT code, 3 runs (91 atoms): 124 to 140 s each on 16 vCPUs (AMD EPYC).", "elastic bands in r²SCAN and then in HSE06, with their ends' relaxations, in our DFT code (91 atoms): 739 s on 16 vCPUs (AMD EPYC).", "HSE06 single point, in our DFT code (91 atoms): 91 s on 16 vCPUs (AMD EPYC).", "r²SCAN single points that test a closed shell against spin-polarised states, in our DFT code, 3 runs (91 to 241 atoms): 92 to 504 s each on 16 vCPUs (AMD EPYC)."]}